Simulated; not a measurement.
{"formula": "BaB6", "space_group": "Pm-3m", "property": "electric field gradients and quadrupole couplings", "method": {"name": "r²SCAN", "program": "dft", "known_error": "In our tests on 74 crystals, 83 quadrupole couplings of various elements lay typically 10% from the measured ones, and within 25% four times in five, though small ones can be far off."}, "notes": ["The gradients are for atoms at rest. Vzz is the tensor's principal value of largest size. A coupling is the size of eQVzz/h, for the isotope's tabulated quadrupole moment Q (Stone, IAEA, INDC(NDS)-0833, 2021)."], "caution": "The crystal's structure or ground state is in some doubt; see the notes after the results.", "structure": {"cell": {"a": 4.268}, "sites": [["Ba", "1a", 0, 0, 0], ["B", "6f", 0.2058, 0.5, 0.5]], "relaxed_in": "r²SCAN", "starting_structure": "a measured one from the Crystallography Open Database"}, "values": {"sites": {"Ba": {"Vzz_1e21_V_per_m2": 0.0}, "B": {"Vzz_1e21_V_per_m2": -0.91, "asymmetry": 0.0, "Vzz_axis": "along ⟨100⟩ (towards a neighbouring B)", "isotope": "11B", "quadrupole_coupling_size_MHz": 0.894, "highest_NQR_line_MHz": 0.447}}}, "ground_state": {"method": "r²SCAN", "program": "dft", "energy_above_hull_meV_per_atom": 0, "magnetic_order": "none"}, "notes_on_the_results": {"notes": ["By Löwdin's projections, B's p orbital along the axis of Vzz holds 0.90 electrons, and the two across it 0.77 each on average. These counts move charge from anions to cations, so they compare only between sites with like neighbours, and to about 0.03 electron. So small an imbalance says little about the gradient.", "The remaining notes are on the crystal's structure and ground state.", "The ground state's bands, in r²SCAN, touch or overlap only slightly, and that functional can close a real gap."]}, "run_times": {"this_property": ["r²SCAN single point with electric field gradients (7 atoms, 500 k-points): 4 s on 4 vCPUs (Intel Xeon).", "r²SCAN single point (7 atoms, 500 k-points): 1 s on 4 vCPUs (AMD EPYC).", "Together these used 20 vCPU-seconds."]}}